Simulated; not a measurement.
{"formula": "TiPt3", "space_group": "Pm-3m", "property": "phonon spectrum", "method": {"name": "harmonic phonons by finite displacements in r²SCAN", "program": "The DFT code for the forces and phonopy 4.13 for the interpolation, with our own scripts for the force constants and sums", "known_error": "In our tests on crystals that r²SCAN makes metals without moments, the entropy at 298 K was typically 2% from the measured one and at worst 13% too low (13 crystals), the highest optical frequency at Γ, without any longitudinal shift, typically 4% and at worst 14% (14), and the zone's boundary wasn't tested."}, "notes": ["The force constants are from frozen waves at 5 distinct wavevectors, on a superlattice that is at least 11 Å across.", "The electrons are smeared by 0.15 eV, which weakens any anomaly that comes from the Fermi surface.", "The sums over the modes are given whether or not the crystal survives to each temperature, and leave out anharmonicity, thermal expansion and the electrons' part.", "The k-points can move a metal's low modes far: in our tests a denser mesh raised one by half in one metal, and made a large imaginary one real in another.", "An instability that the Fermi surface causes between the calculated wavevectors could be missed, as could a weak one to a uniform strain.", "The Debye temperature is that of a Debye spectrum with the same mean frequency, and can lie far from the usual one, which rests on the sound waves.", "The dispersion's lines are in the reciprocal axes of the conventional cell, and run from Γ up to the wave that doubles the primitive cell. A point with * is interpolated, which is least sure for the lowest branches, and can make a real mode imaginary.", "The values leave out spin–orbit coupling."], "values": {"has_imaginary_modes": false, "highest_frequency_cm-1": 261, "optical_frequencies_at_gamma_cm-1": [101, 101, 101, 154, 154, 154, 172, 172, 172], "frequencies_at_zone_boundary_cm-1": {"R": [62, 62, 62, 115, 115, 130, 130, 130, 169, 169, 169, 209], "M": [67, 106, 106, 112, 113, 113, 146, 164, 182, 209, 209, 212], "X": [87, 87, 96, 96, 110, 136, 149, 160, 160, 185, 185, 261]}, "dispersion_cm-1": {"(ζ, 0, 0)": {"ζ = 0": [0, 0, 0, 101, 101, 101, 154, 154, 154, 172, 172, 172], "ζ = 1/8*": [30, 30, 50, 102, 102, 103, 159, 159, 164, 171, 171, 180], "ζ = 1/4*": [56, 56, 90, 103, 103, 106, 164, 164, 164, 172, 172, 216], "ζ = 3/8*": [76, 76, 100, 100, 109, 120, 158, 162, 162, 181, 181, 249], "ζ = 1/2": [87, 87, 96, 96, 110, 136, 149, 160, 160, 185, 185, 261]}, "(ζ, ζ, 0)": {"ζ = 0": [0, 0, 0, 101, 101, 101, 154, 154, 154, 172, 172, 172], "ζ = 1/8*": [34, 42, 71, 98, 103, 108, 158, 163, 170, 171, 171, 190], "ζ = 1/4*": [61, 74, 91, 105, 110, 128, 148, 161, 175, 187, 187, 228], "ζ = 3/8*": [69, 95, 97, 106, 115, 130, 151, 155, 178, 203, 205, 224], "ζ = 1/2": [67, 106, 106, 112, 113, 113, 146, 164, 182, 209, 209, 212]}, "(ζ, ζ, ζ)": {"ζ = 0": [0, 0, 0, 101, 101, 101, 154, 154, 154, 172, 172, 172], "ζ = 1/8*": [43, 43, 85, 94, 109, 109, 159, 159, 171, 171, 174, 202], "ζ = 1/4": [70, 70, 77, 120, 120, 134, 145, 145, 180, 180, 187, 241], "ζ = 3/8*": [65, 71, 71, 119, 119, 135, 135, 146, 173, 173, 199, 207], "ζ = 1/2": [62, 62, 62, 115, 115, 130, 130, 130, 169, 169, 169, 209]}}, "density_of_states": {"bin_width_cm-1": 20, "percent_of_modes": [0, 0, 2, 12, 12, 13, 13, 13, 12, 11, 6, 4, 1, 0]}, "mean_frequency_cm-1": 139, "mean_frequency_by_element_cm-1": {"Ti": 197, "Pt": 120}, "debye_temperature_of_the_mean_frequency_K": 266, "widest_gap_cm-1": 0, "zero_point_energy_meV_per_atom": 25.8, "vibrational_free_energy_meV_per_atom": {"50 K": 25, "100 K": 21, "200 K": -1, "298 K": -35, "600 K": -181, "1000 K": -434}, "vibrational_entropy_J_per_K_mol_atoms": {"50 K": 4.1, "100 K": 13.5, "200 K": 27.8, "298 K": 37.2, "600 K": 54.2, "1000 K": 66.9}, "isochoric_heat_capacity_J_per_K_mol_atoms": {"50 K": 8.9, "100 K": 17.9, "200 K": 22.8, "298 K": 23.9, "600 K": 24.7, "1000 K": 24.9}, "isochoric_specific_heat_at_298_K_J_per_g_K": 0.151, "mean_on_site_force_constant_N_per_m": {"Ti": 111, "Pt": 181}, "rms_displacement_along_one_axis_at_298_K_Å": {"Ti": 0.068, "Pt": 0.062}, "rms_displacement_along_one_axis_at_0_K_Å": {"Ti": 0.043, "Pt": 0.029}}, "structure": {"cell": {"a": 3.921}, "sites": [["Ti", "1a", 0, 0, 0], ["Pt", "3c", 0, 0.5, 0.5]], "relaxed_in": "r²SCAN", "starting_structure": "a measured one from the Crystallography Open Database"}, "ground_state": {"method": "r²SCAN", "program": "dft", "energy_above_hull_meV_per_atom": 0, "magnetic_order": "none"}, "notes_on_the_results": {"notes": ["The zone's boundary is listed only where a wave doubles the cell. The softest mode there has 100% of its kinetic energy on Pt. Pt moves furthest.", "The spectrum has no gap wider than 6 cm⁻¹."]}, "run_times": {"this_property": ["r²SCAN single point (4 atoms, 3,456 k-points): 12 s on 4 vCPUs (Intel Xeon).", "r²SCAN single point, 8 runs: from 24 s (4 atoms, 3,456 k-points) to 4.5 min (16 atoms, 864 k-points) on 16 vCPUs, summing to 10 min.", "phonopy, phonon spectrum and thermal properties from given force constants (4 atoms): 1 s on 4 vCPUs (Intel Xeon).", "phonopy, phonon density of states from given force constants (4 atoms): 1 s on 4 vCPUs (Intel Xeon).", "phonopy, phonon dispersion from given force constants (4 atoms): 1 s on 4 vCPUs (Intel Xeon).", "Together these used 2.8 vCPU-hours."]}}